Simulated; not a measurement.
{"formula": "BiVO3F", "space_group": "P2_1/c", "property": "magnetic ground state among collinear orders", "method": {"name": "r²SCAN+U (U = 1 eV on V)", "program": "dft", "known_error": "On oxides and halides with a U in our tests, it told rightly whether a magnet has a net moment or is an antiferromagnet in 158 of 184, missed measured ordered moments by 0.3 μB on average, and gave an order to 10 of 11 that really have none. Its competing phases and elements may have used any of our builds. Put on one zero, their energies agreed within 0.13 meV per atom in nine of ten, but about one magnetic run in fifty ended in another state."}, "notes": ["The moments are spins alone, and a site's is that within a sphere whose radius is about 0.4 of its atom's shortest bond.", "A label such as O1 counts that element's sites, in the structure's order.", "The values with spin–orbit coupling rest on a further run, with no atom moved and the spins started along c. All the others leave it out.", "A U can give moments to a compound with one d electron that really has none, as it does the metal SrVO₃, and VO₂, whose ions really pair."], "caution": "Some of these results are doubtful; see the notes after them.", "structure": {"cell": {"a": 5.285, "b": 4.962, "c": 13.217, "beta": 107.32}, "sites": [["Bi", "4e", 0.222, 0.2026, 0.1684], ["V", "4e", 0.3717, 0.2222, 0.428], ["O", "4e", 0.0779, 0.1234, 0.3506], ["O", "4e", 0.3987, 0.0766, 0.5673], ["O", "4e", 0.4611, 0.0987, 0.8079], ["F", "4e", 0.2634, 0.5581, 0.4855]], "relaxed_in": "r²SCAN+U (U = 1 eV on V)", "starting_structure": "a calculated one from the Open Quantum Materials Database"}, "values": {"magnetic_order": "ferromagnetic", "kind_of_order_is_decided_in_this_method": false, "net_moment_μB_per_formula_unit": 1.0, "magnetisation_T": 0.14, "site_moments_μB": {"V": 0.74, "O1": -0.09}, "with_spin_orbit": {"sizes_of_spin_moments_μB": {"V": 0.73}, "net_spin_moment_μB_per_formula_unit": 1.0}, "without_it_on_the_same_k_points": {"sizes_of_spin_moments_μB": {"V": 0.74}, "net_spin_moment_μB_per_formula_unit": 1.0}, "list_of_orders": [{"order": "parallel spins", "energy_meV_per_magnetic_atom": 0}, {"order": "spins opposed in none of the V–V pairs at 2.96 Å, none at 3.40 Å, none at 5.29 Å and all at 5.72 Å", "energy_meV_per_magnetic_atom": 0.5}, {"order": "spins opposed in none of the V–V pairs at 2.96 Å, all at 3.40 Å, none at 5.29 Å and half at 5.72 Å", "energy_meV_per_magnetic_atom": 0.5}, {"order": "spins opposed in none of the V–V pairs at 2.96 Å, none at 3.40 Å, all at 5.29 Å and all at 5.72 Å", "energy_meV_per_magnetic_atom": 0.7}, {"order": "spins opposed in all of the V–V pairs at 2.96 Å, all at 3.40 Å, none at 5.29 Å and all at 5.72 Å", "energy_meV_per_magnetic_atom": 3.7}]}, "ground_state": {"method": "r²SCAN+U", "program": "dft", "energy_above_hull_meV_per_atom": 3}, "notes_on_the_results": {"notes": ["By their coarse meshes of k-points, the list's energies can be several meV off.", "The magnetic order is undecided, since the lowest states are too close to rank with confidence. One of them has opposed spins and no net moment, and the values are for another.", "This is the lowest state found from 16 collinear starts. The list's distances and energies, per V, are from rougher runs with fewer k-points, on the structure relaxed from parallel spins. With the full k-points, and relaxed only where that promised a gain, the best other state lies 0.5 meV per V higher. The gap depends on the order: in r²SCAN+U and on the same k-points, another state, with opposed spins and no net moment, has a gap that is 0.13 eV wider. The list leaves out further states, from +1.0 up.", "The electrons with a U may settle in several states, and this is the lowest that a search found in this cell."]}}